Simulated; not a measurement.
{"formula": "C11H14Cl3NO3", "space_group": "P2_1", "property": "electric field gradients and quadrupole couplings", "method": {"name": "r²SCAN+rVV10", "program": "dft", "known_error": "In our tests on 74 crystals, 83 quadrupole couplings of various elements lay typically 10% from the measured ones, and within 25% four times in five, though small ones can be far off."}, "notes": ["The gradients are for atoms at rest. Vzz is the tensor's principal value of largest size. A coupling is the size of eQVzz/h, for the isotope's tabulated quadrupole moment Q (Stone, IAEA, INDC(NDS)-0833, 2021). A site's number counts its element's sites in the structure's order.", "Our tests had no ²H, and no ¹⁴N in a molecule. Where water or a CH₃, NH₃ or NH₄ group turns, a measured coupling is an average, and can be far smaller.", "The remaining notes are on the crystal's structure and ground state.", "In a crystal of molecules, the gap in r²SCAN+rVV10 was typically 35 to 45% narrower than by G₀W₀ in our tests."], "caution": "Some of these results are doubtful; see the notes after them.", "structure": {"cell": {"a": 8.826, "b": 6.64, "c": 12.205, "beta": 101.98}, "sites": [["C", "2a", 0.0253, 0, 0.3497], ["C", "2a", 0.0515, 0.8131, 0.3048], ["C", "2a", 0.0554, 0.2372, 0.8], ["C", "2a", 0.1246, 0.0729, 0.4453], ["C", "2a", 0.1326, 0.0369, 0.7863], ["C", "2a", 0.1802, 0.7004, 0.3566], ["C", "2a", 0.2539, 0.961, 0.4951], ["C", "2a", 0.2489, 0.2101, 0.1417], ["C", "2a", 0.282, 0.7755, 0.4501], ["C", "2a", 0.3697, 0.1344, 0.2446], ["C", "2a", 0.4963, 0, 0.2117], ["H", "2a", 0.0431, 0.1825, 0.9679], ["H", "2a", 0.0741, 0.5885, 0.6902], ["H", "2a", 0.0458, 0.9192, 0.761], ["H", "2a", 0.0937, 0.8468, 0.1006], ["H", "2a", 0.1012, 0.2178, 0.4796], ["H", "2a", 0.1108, 0.597, 0.1232], ["H", "2a", 0.1437, 0.3514, 0.8292], ["H", "2a", 0.2035, 0.5548, 0.323], ["H", "2a", 0.202, 0.0483, 0.7225], ["H", "2a", 0.2085, -0.0077, 0.865], ["H", "2a", 0.3343, 1.0173, 0.5681], ["H", "2a", 0.3108, 0.0394, 0.2959], ["H", "2a", 0.384, 0.6906, 0.4881], ["H", "2a", 0.4123, 0.4131, 0.2563], ["O", "2a", 0.1604, 0.0844, 0.0837], ["O", "2a", 0.2474, 0.396, 0.1263], ["O", "2a", 0.4389, 0.2986, 0.3067], ["N", "2a", 0.033, 0.7152, 0.1081], ["Cl", "2a", 0.3637, 0.4399, 0.6642], ["Cl", "2a", 0.4204, 0.7683, 0.1517], ["Cl", "2a", 0.4109, 0.63, 0.884]], "relaxed_in": "r²SCAN+rVV10", "starting_structure": "a measured one from the Crystallography Open Database"}, "values": {"sites": {"C1": {"Vzz_1e21_V_per_m2": 2.87, "asymmetry": 0.16}, "C2": {"Vzz_1e21_V_per_m2": 2.43, "asymmetry": 0.55}, "C3": {"Vzz_1e21_V_per_m2": 3.47, "asymmetry": 0.24}, "C4": {"Vzz_1e21_V_per_m2": 3.05, "asymmetry": 0.14}, "C5": {"Vzz_1e21_V_per_m2": 0.96, "asymmetry": 0.28}, "C6": {"Vzz_1e21_V_per_m2": 2.83, "asymmetry": 0.14}, "C7": {"Vzz_1e21_V_per_m2": 3.14, "asymmetry": 0.07}, "C8": {"Vzz_1e21_V_per_m2": 3.69, "asymmetry": 0.18}, "C9": {"Vzz_1e21_V_per_m2": 3.31, "asymmetry": 0.03}, "C10": {"Vzz_1e21_V_per_m2": 2.66, "asymmetry": 0.99}, "C11": {"Vzz_1e21_V_per_m2": -3.23, "asymmetry": 0.06}, "H1": {"Vzz_1e21_V_per_m2": 2.16, "asymmetry": 0.04, "isotope": "2H", "quadrupole_coupling_size_MHz": 0.149, "highest_NQR_line_MHz": 0.113}, "H2": {"Vzz_1e21_V_per_m2": 2.87, "asymmetry": 0.07, "isotope": "2H", "quadrupole_coupling_size_MHz": 0.198, "highest_NQR_line_MHz": 0.152}, "H3": {"Vzz_1e21_V_per_m2": 2.78, "asymmetry": 0.04, "isotope": "2H", "quadrupole_coupling_size_MHz": 0.192, "highest_NQR_line_MHz": 0.146}, "H4": {"Vzz_1e21_V_per_m2": 2.41, "asymmetry": 0.04, "isotope": "2H", "quadrupole_coupling_size_MHz": 0.166, "highest_NQR_line_MHz": 0.126}, "H5": {"Vzz_1e21_V_per_m2": 2.85, "asymmetry": 0.06, "isotope": "2H", "quadrupole_coupling_size_MHz": 0.197, "highest_NQR_line_MHz": 0.151}, "H6": {"Vzz_1e21_V_per_m2": 2.66, "asymmetry": 0.04, "isotope": "2H", "quadrupole_coupling_size_MHz": 0.184, "highest_NQR_line_MHz": 0.14}, "H7": {"Vzz_1e21_V_per_m2": 2.62, "asymmetry": 0.04, "isotope": "2H", "quadrupole_coupling_size_MHz": 0.181, "highest_NQR_line_MHz": 0.138}, "H8": {"Vzz_1e21_V_per_m2": 2.83, "asymmetry": 0.07, "isotope": "2H", "quadrupole_coupling_size_MHz": 0.195, "highest_NQR_line_MHz": 0.15}, "H9": {"Vzz_1e21_V_per_m2": 2.83, "asymmetry": 0.03, "isotope": "2H", "quadrupole_coupling_size_MHz": 0.195, "highest_NQR_line_MHz": 0.148}, "H10": {"Vzz_1e21_V_per_m2": 2.77, "asymmetry": 0.03, "isotope": "2H", "quadrupole_coupling_size_MHz": 0.191, "highest_NQR_line_MHz": 0.145}, "H11": {"Vzz_1e21_V_per_m2": 2.89, "asymmetry": 0.05, "isotope": "2H", "quadrupole_coupling_size_MHz": 0.199, "highest_NQR_line_MHz": 0.152}, "H12": {"Vzz_1e21_V_per_m2": 2.59, "asymmetry": 0.04, "isotope": "2H", "quadrupole_coupling_size_MHz": 0.179, "highest_NQR_line_MHz": 0.136}, "H13": {"Vzz_1e21_V_per_m2": 2.88, "asymmetry": 0.05, "isotope": "2H", "quadrupole_coupling_size_MHz": 0.199, "highest_NQR_line_MHz": 0.151}, "H14": {"Vzz_1e21_V_per_m2": 3.73, "asymmetry": 0.15, "isotope": "2H", "quadrupole_coupling_size_MHz": 0.258, "highest_NQR_line_MHz": 0.203}, "O1": {"Vzz_1e21_V_per_m2": -11.8, "asymmetry": 0.7, "isotope": "17O", "quadrupole_coupling_size_MHz": 7.3, "highest_NQR_line_MHz": 2.03}, "O2": {"Vzz_1e21_V_per_m2": -12.6, "asymmetry": 0.44, "isotope": "17O", "quadrupole_coupling_size_MHz": 7.8, "highest_NQR_line_MHz": 2.26}, "O3": {"Vzz_1e21_V_per_m2": 16.6, "asymmetry": 0.99, "isotope": "17O", "quadrupole_coupling_size_MHz": 10.3, "highest_NQR_line_MHz": 2.72}, "N": {"Vzz_1e21_V_per_m2": 2.64, "asymmetry": 0.32, "isotope": "14N", "quadrupole_coupling_size_MHz": 1.31, "highest_NQR_line_MHz": 1.08}, "Cl1": {"Vzz_1e21_V_per_m2": 38.8, "asymmetry": 0.04, "Vzz_axis": "towards a neighbouring C", "isotope": "35Cl", "quadrupole_coupling_size_MHz": 76.6, "highest_NQR_line_MHz": 38.3}, "Cl2": {"Vzz_1e21_V_per_m2": 38.7, "asymmetry": 0.02, "Vzz_axis": "towards a neighbouring C", "isotope": "35Cl", "quadrupole_coupling_size_MHz": 76.5, "highest_NQR_line_MHz": 38.2}, "Cl3": {"Vzz_1e21_V_per_m2": 38.1, "asymmetry": 0.03, "Vzz_axis": "towards a neighbouring C", "isotope": "35Cl", "quadrupole_coupling_size_MHz": 75.2, "highest_NQR_line_MHz": 37.6}}}, "ground_state": {"method": "r²SCAN+rVV10", "program": "dft", "energy_above_hull_meV_per_atom": 234, "magnetic_order": "none"}, "notes_on_the_results": {"notes": ["By Löwdin's projections, Cl1's p orbital along the axis of Vzz holds 1.24 electrons, and the two across it 1.94 each on average; Cl2's p orbital along the axis of Vzz holds 1.23 electrons, and the two across it 1.94 each on average; Cl3's p orbital along the axis of Vzz holds 1.24 electrons, and the two across it 1.94 each on average. These counts move charge from anions to cations, so they compare only between sites with like neighbours, and to about 0.03 electron. In our tests such counts followed large changes of a gradient, but not always those of about 10%.", "Where the asymmetry is near 1, Vzz's sign and axis say little.", "The remaining notes are on the crystal's structure and ground state.", "Its volume ends 6% smaller than in the measured structure from which it began. The calculation leaves out thermal and zero-point expansion."]}, "run_times": {"this_property": ["r²SCAN+rVV10 single point with electric field gradients (64 atoms, 60 k-points): 27 s on 16 vCPUs (AMD EPYC).", "r²SCAN+rVV10 single point (64 atoms, 60 k-points): 38 s on 16 vCPUs (AMD EPYC).", "Together these used 17 vCPU-minutes."]}}